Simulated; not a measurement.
{"series": "Mg in place of the oxide's cation at the interface, for amorphous HfO₂ between electrodes, by the electrode", "what_changes": "the electrode", "about": "These values are gathered from the members' own records, and the series may have further members that aren't given here. A pair of members is compared in the methods that have both. The methods disagree on it if two put it in opposite orders, each by more than any stated margin, and it's otherwise too close to tell if one is within that margin. Signs are counted likewise. A percentage is null where the mean size is within the margin. Agreement between methods doesn't show that they're right.", "quantities": [{"quantity": "the formation energy at the electrode's Fermi level, with atoms from their elements, in eV"}, {"quantity": "the shift of the electron barrier at the nearer interface, scaled in proportion to 10¹⁴ defects per cm², in eV", "methods_and_checks": ["Plane-wave PAW DFT, with waves that fade out about a cutoff of 510 eV and end at 561, a shifted 2×2×1 k-mesh and 0.2 eV of Gaussian smearing, extrapolated to none. The meta-GGA r²SCAN relaxed all the atoms, and so did the screened hybrid HSE06 for a defect that was put over 3.5 Å into the oxide. The other values, with the meta-GGA LAK's and the GGA PBEsol's, are single points on r²SCAN's structures. Each functional's last run had a search for lower electronic states, and a free spin unless a note says otherwise. A hybrid gives the oxide the widest gap of these, and is the least suited to the metal. Against 10 measured barriers for electrons, in stacks with stoichiometric interfaces, HSE06 was 1.34 eV off on average (42% of their size), mostly too low. That failed our check, as it did no better between like cases than predicting no change. Against 8 measured barriers for electrons, in stacks with oxidised interfaces, HSE06 was 0.80 eV off on average (25% of their size), mostly too low. That failed our check, as it did no better between like cases than predicting no change. A defect's shift of the barrier had the measured sign in 9 of 9 cases in HSE06, as a median over sites, though 7 of those medians were under 0.1 eV. No formation energy or size of a shift was checked. The members also differ in their sites' own bonding. Each stack has its own density, of 6 to 11 × 10¹³ defects per cm², and no energy is corrected to a lone defect."], "agreement": {"margin": 0.02, "all methods": {"on_each_pair's_order": {"agree": 3, "disagree": 0}}, "LAK against HSE06": {"on_each_pair's_order": {"agree": 3, "disagree": 0}, "mean_difference": 0.0, "mean_absolute_difference_as_percent_of_the_mean_size": 5.9}, "r²SCAN against HSE06": {"on_each_pair's_order": {"agree": 3, "disagree": 0}, "mean_difference": -0.0233, "mean_absolute_difference_as_percent_of_the_mean_size": 6.9}, "PBEsol against HSE06": {"on_each_pair's_order": {"agree": 3, "disagree": 0}, "mean_difference": -0.05, "mean_absolute_difference_as_percent_of_the_mean_size": 14.9}}}]}